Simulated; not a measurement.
{"formula": "Zr3SbN", "space_group": "Cmcm", "property": "plasma frequency and Fermi velocity", "method": {"name": "r²SCAN", "program": "The DFT code and BoltzTraP2 26.3.1", "known_error": "In our tests on 28 metals, its plasma frequencies missed the measured ones by 13% in the median and were mostly too high, most of all in the magnets Fe and FeSn, at 1.7 and 2.6 times the measured."}, "notes": ["BoltzTraP2 interpolated the bands from 201 irreducible k-points. The sums over the Fermi surface are at 300 K, without spin–orbit coupling. The plasma frequency is Drude's, unscreened. All electrons are taken to have one mean free path λ, which isn't calculated. Correlations that make electrons heavier are left out."], "structure": {"cell": {"a": 3.566, "b": 11.612, "c": 8.803}, "sites": [["Zr", "4c", 0, 0.0471, 0.25], ["Zr", "8f", 0, 0.3752, 0.0472], ["Sb", "4c", 0, 0.746, 0.25], ["N", "4a", 0, 0, 0]], "relaxed_in": "r²SCAN", "starting_structure": "a calculated one from the Alexandria database"}, "values": {"plasma_frequency_eV": 2.74, "rms_fermi_velocity_1e5_m_per_s": 3.65, "resistivity_times_mean_free_path_1e-16_ohm_m2": 25.7, "lowest_plasma_frequency_eV": 2.08, "highest_plasma_frequency_eV": 3.15, "resistivity_times_mean_free_path_along_best_axis_1e-16_ohm_m2": 20.3, "resistivity_times_mean_free_path_along_worst_axis_1e-16_ohm_m2": 42.8}, "ground_state": {"method": "r²SCAN", "program": "dft", "energy_above_hull_meV_per_atom": 5, "magnetic_order": "none"}, "notes_on_the_results": {"notes": ["The plasma frequency is 3.15 eV along c, 2.89 along a and 2.08 along b, with a root mean square of 2.74. On their own k-mesh, these sums have 0.39 states per eV and atom at the Fermi level.", "The resistivity times λ is 20.3 × 10⁻¹⁶ Ω m² along a, 22.6 along c and 42.8 along b, with a harmonic mean of 25.7."]}, "run_times": {"this_property": ["r²SCAN single point with band energies, 3 runs (10 atoms, 288 k-points): from 9 s (bands at 201 k-points) to 17 s (bands at 320 k-points) on 16 vCPUs (AMD EPYC), summing to 36 s.", "BoltzTraP2, band interpolation and Boltzmann transport, 2 runs (10 atoms): 3 s (7 bands, 88 irreducible k-points) and 3 s (6 bands, 201 irreducible k-points) on 4 vCPUs (AMD EPYC).", "Together these used 10 vCPU-minutes."]}}